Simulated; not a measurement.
{"formula": "PrFeGe2O7", "space_group": "P2_1/c", "property": "orbital make-up of the electronic states", "method": {"name": "r²SCAN+U (U = 2.5 eV on Fe), with Löwdin's projections of the states", "program": "our DFT code", "known_error": "In our tests on eleven compounds of Cr to Ni, VASP's U, which acts on other orbitals than our DFT code's, gave the d states 1 to 9 points more of the valence edge, in one made the lowest empty state another band's, and moved the d states' centre up by up to 0.4 eV and the anion's p down by up to 0.6 in the five where those were compared, while another choice of orbitals often changes a share by 10 to 60% of itself."}, "notes": ["Our DFT code projects the states on free atoms' orbitals, made orthogonal by Löwdin's method, and our own script averages over energy, so counts and shares are approximate.", "A shell's centre is the mean energy of the middle 80% of its filled states, over all its element's atoms, and its marks are the means around their 10% and 90% points. Its count includes its share of the bonds, so a formally empty shell has one too.", "What a shell has below the lowest energy that is counted, as in the 2s bands of N, O and F, is left out, so its count can be short.", "Energies are from the valence-band top, and states are counted down to −12 eV, or −17 for Ge 4s. A shell may have gaps between its marks, so its centre is a mean and needn't be a level. Weight in a distant band can pull a mark far out, and the centre too.", "The U lowers the filled states of the shell that it acts on and raises the empty ones, so these figures depend on its size.", "The shares of the highest filled and the lowest empty state are means over any states that are degenerate with them. Those within 0.3 eV can differ, since a flatter band nearby can outweigh that state.", "The rest of the states lies in shells that aren't named, such as most elements' outer s, or in no orbital, as between the atoms. Most metals' empty p shells aren't projected on, so their neighbours' counts and shares take in part of that weight.", "The d shell of Pr is wide enough to take in part of the neighbours' states, so its weight in the filled states can be too high.", "The remaining notes are on the crystal's structure and ground state.", "Pr is calculated as trivalent, with its 4f electrons held in the core, so their moment and levels are left out. Its PAW file is pslibrary's, regenerated with an added f projector that was set by agreement with VASP.", "Pr's filled 4f level can really lie above the anions' bands, and narrow the gap greatly.", "In our tests on oxides, the gap in r²SCAN with a U missed measured ones by 0.5 eV on average, and was about as often too wide as too narrow.", "r²SCAN+U can choose the wrong magnetic order, or give one to a crystal that really has none."], "structure": {"cell": {"a": 7.285, "b": 6.654, "c": 13.047, "beta": 117.31}, "sites": [["Pr", "4e", 0.237, 0.1471, 0.4764], ["Fe", "4e", 0.2124, 0.103, 0.7323], ["Ge", "4e", 0.2157, 0.6574, 0.4603], ["Ge", "4e", 0.2959, 0.5898, 0.72], ["O", "4e", 0.0091, 0.668, 0.9228], ["O", "4e", 0.1532, 0.6872, 0.1858], ["O", "4e", 0.2071, 0.0455, 0.8741], ["O", "4e", 0.2172, 0.1064, 0.2795], ["O", "4e", 0.2519, 0.5033, 0.5795], ["O", "4e", 0.4099, 0.6761, 0.9843], ["O", "4e", 0.4369, 0.1263, 0.6963]], "relaxed_in": "r²SCAN+U (U = 2.5 eV on Fe)", "starting_structure": "a calculated one from the Materials Project"}, "values": {"filled_shells": {"Pr 5d": {"electrons_per_atom": 1.1, "centre_eV": -2.81, "lower_mark_eV": -5.3, "upper_mark_eV": -1.2}, "Fe 3d": {"electrons_per_atom": 5.6, "centre_eV": -5.44, "lower_mark_eV": -7.0, "upper_mark_eV": -1.7}, "Ge 4s": {"electrons_per_atom": 0.5, "centre_eV": -7.22, "lower_mark_eV": -8.9, "upper_mark_eV": -4.6}, "Ge 4p": {"electrons_per_atom": 1.0, "centre_eV": -4.04, "lower_mark_eV": -6.0, "upper_mark_eV": -2.1}, "O 2p": {"electrons_per_atom": 5.0, "centre_eV": -2.41, "lower_mark_eV": -5.7, "upper_mark_eV": -0.6}}, "shares_within_0.3_eV_of_the_valence_band_top_percent": {"O 2p": 83, "Fe 3d": 11, "Pr 5d": 1, "Ge 4p": 1, "the rest": 3}, "shares_within_0.3_eV_of_the_conduction_band_bottom_percent": {"Fe 3d": 87, "O 2p": 9, "Ge 4s": 1, "Ge 4p": 1, "Pr 5d": 1, "the rest": 2}, "shares_of_the_highest_filled_state_percent": {"O 2p": 80, "Fe 3d": 14, "Pr 5d": 1, "Ge 4p": 1, "the rest": 3}, "shares_of_the_lowest_empty_state_percent": {"Fe 3d": 90, "O 2p": 6, "Ge 4s": 1, "Ge 4p": 1, "the rest": 1}}, "ground_state": {"method": "r²SCAN+U", "program": "our DFT code", "energy_above_hull_meV_per_atom": 0, "magnetic_order_without_4f_moments": "antiferromagnetic"}, "run_times": {"this_property": ["Our DFT code, r²SCAN+U single point with density of states (88 atoms, 3×3×3 k-mesh, 180-point k-mesh for the density of states, spin-polarised): 16 min on 16 vCPUs (AMD EPYC)."]}}